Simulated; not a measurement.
{"formula": "CaB4O7", "space_group": "P2_1/c", "property": "relaxed structure and ground state", "method": {"name": "HSE06", "program": "VASP 6.6.1", "in_general": "The crystal is relaxed with density functional theory in VASP, a plane-wave PAW code, using HSE06, a hybrid functional with a quarter of exact exchange at short range, with spin. DFT starts from a learned potential's guess (PET-MAD or PET-OMat) where that lies near the starting structure, and from the starting structure too where the guess goes far. A few collinear magnetic orders are tried wherever a moment survives, and the relaxation keeps the starting symmetry unless such an order lowers it. All this is at 0 K, for perfectly ordered crystals, without zero-point energy, spin–orbit coupling, a Hubbard U or long-range dispersion forces. VASP gives the energies, forces and stresses, and our own optimiser moves the atoms and the cell, with the stress corrected for the finite cutoff."}, "structure": {"cell": {"a": 7.865, "b": 9.855, "c": 14.427, "beta": 120.88}, "sites": [["Ca", "4e", 0.0086, 0.114, 0.3434], ["Ca", "4e", 0.3547, 0.0823, 0.0593], ["B", "4e", 0.0826, 0.5722, 0.6823], ["B", "4e", 0.131, 0.7107, 0.5532], ["B", "4e", 0.2258, 0.1119, 0.8024], ["B", "4e", 0.2236, 0.1763, 0.2089], ["B", "4e", 0.2744, 0.6725, 0.8696], ["B", "4e", 0.2901, 0.5839, 0.0356], ["B", "4e", 0.2992, 0.1103, 0.6525], ["B", "4e", 0.4366, 0.7095, 0.5424], ["O", "4e", 0.0029, 0.1503, 0.9233], ["O", "4e", 0.0752, 0.029, 0.803], ["O", "4e", 0.1266, 0.6515, 0.0461], ["O", "4e", 0.1567, 0.2459, 0.2652], ["O", "4e", 0.1959, 0.0447, 0.1793], ["O", "4e", 0.2174, 0.5767, 0.9171], ["O", "4e", 0.2145, 0.6715, 0.7627], ["O", "4e", 0.2628, 0.6379, 0.5405], ["O", "4e", 0.2687, 0.0415, 0.7245], ["O", "4e", 0.3087, 0.0558, 0.5703], ["O", "4e", 0.3112, 0.2512, 0.6607], ["O", "4e", 0.3887, 0.7202, 0.4288], ["O", "4e", 0.4004, 0.1127, 0.9096], ["O", "4e", 0.4655, 0.6623, 0.0917]], "relaxed_in": "HSE06", "starting_structure": "a measured one from the Crystallography Open Database", "before_relaxation": {"space_group": "P2_1/c", "cell": {"a": 7.85, "b": 9.95, "c": 14.381, "beta": 120.96}, "sites": [["Ca", "4e", 0.0176, 0.1179, 0.3476], ["Ca", "4e", 0.3633, 0.0809, 0.0667], ["B", "4e", 0.083, 0.568, 0.681], ["B", "4e", 0.131, 0.709, 0.551], ["B", "4e", 0.221, 0.108, 0.802], ["B", "4e", 0.224, 0.18, 0.208], ["B", "4e", 0.278, 0.673, 0.869], ["B", "4e", 0.29, 0.586, 0.035], ["B", "4e", 0.303, 0.106, 0.654], ["B", "4e", 0.436, 0.707, 0.541], ["O", "4e", 0.008, 0.147, 0.926], ["O", "4e", 0.069, 0.025, 0.802], ["O", "4e", 0.121, 0.654, 0.044], ["O", "4e", 0.149, 0.25, 0.261], ["O", "4e", 0.197, 0.049, 0.178], ["O", "4e", 0.219, 0.577, 0.916], ["O", "4e", 0.221, 0.668, 0.761], ["O", "4e", 0.259, 0.637, 0.538], ["O", "4e", 0.272, 0.037, 0.725], ["O", "4e", 0.31, 0.054, 0.57], ["O", "4e", 0.317, 0.248, 0.663], ["O", "4e", 0.386, 0.719, 0.426], ["O", "4e", 0.397, 0.11, 0.912], ["O", "4e", 0.471, 0.665, 0.093]]}}, "values": {"volume_Å3_per_atom": 10.0, "density_g_per_cm3": 2.7, "formation_energy_eV_per_atom": -2.724, "magnetic_order": "none"}, "measured": ["The calculation began from the structure of COD 1531019 (Zayakina and Brovkin, Kristallografiya, 1977)."], "notes_on_the_results": {"notes": ["Relaxed CaB₄O₇: space group P2_1/c, 96 atoms in the primitive cell, 10.00 Å³ per atom, 2.70 g/cm³", "Neighbours: Ca1 has 8 O at 2.33 to 2.95 Å [1 more O at 3.44 Å]. Ca2 has 9 O (7 at 2.26 to 2.63 and 2 at 3.23 to 3.24 Å) [2 more O at 3.60 to 3.61 Å]. B1, B3, B6 and B8 have 4 O at 1.41 to 1.53 Å. B2, B4, B5 and B7 have 3 O at 1.34 to 1.40 Å. O1 and O13 have 2 B at 1.39 to 1.52 Å (117 to 129° apart) and 2 Ca at 2.38 to 2.60 Å. O2, O3, O4, O6, O11 and O12 have 2 B at 1.36 to 1.52 Å (117 to 128° apart) and 1 Ca at 2.33 to 2.38 Å. O5 and O7 have 2 B at 1.35 to 1.47 Å (126 to 138° apart) and 1 Ca at 2.63 to 2.67 Å. O8 has 2 B at 1.35 and 1.53 Å (120° apart) and 1 Ca at 2.26 Å. O9 has 2 B at 1.36 and 1.50 Å (122° apart) and 2 Ca at 2.42 and 3.24 Å. O10 has 2 B at 1.34 and 1.45 Å (130° apart) and 1 Ca at 2.95 Å. O14 has 2 B at 1.41 and 1.42 Å (110° apart). The shortest Ca–B distance is 2.85 Å and Ca–Ca 3.85 Å.", "Formation energy: −2.724 eV per atom, from fcc Ca (space group Fm-3m), α-rhombohedral B (space group R-3m) and O₂ molecules.", "Magnetism: no moments.", "r²SCAN had relaxed the crystal to 9.88 Å³ per atom.", "Band gap (HSE06): no result, since the search for the band edges couldn't be completed."]}, "run_times": {"this_calculation": ["The learned potential PET-MAD, first guess at the structure, which DFT may not use (96 atoms): 63 s on 4 vCPUs (AMD EPYC).", "VASP, r²SCAN single point, 4 runs (96 atoms): from 8.9 min (2 k-points) to 44 min (24 k-points) on 16 vCPUs, summing to 96 min.", "The learned potential PET-OMat, finite-difference Hessian to precondition DFT's relaxation, 2 runs (96 atoms): 71 to 78 s each on 4 vCPUs (AMD EPYC).", "VASP, r²SCAN relaxation (96 atoms, 6 k-points, 5 steps): 50 min on 16 vCPUs (AMD EPYC).", "VASP, HSE06 relaxation (96 atoms, 2 k-points, 6 steps): 3.3 h on 32 vCPUs (AMD EPYC).", "VASP, r²SCAN single point with band energies (96 atoms, 12 k-points, bands at 60 k-points): 2.5 h on 16 vCPUs (AMD EPYC).", "Together these used 184 vCPU-hours."]}}